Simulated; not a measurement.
{"subject": "Segregation of Cl in place of Si to the coincidence interface of C54 TiSi2(001) with Si-terminated 3C-SiC(111)", "series": ["Guests in place of Si at the coincidence interface of C54 TiSi2(001) with Si-terminated 3C-SiC(111), in which the guest changes", "Cl in place of Si at the interfaces of TiSi2 (C54), in which the other material or the faces that meet changes"], "method": "Plane-wave PAW r²SCAN, at a cutoff of 390 eV, with no spin–orbit coupling, zero-point energy or entropy. The periodic cell has 119 sites and one guest for every 0.59 nm² of the interface, 8.2 Å from its images. Its size is fixed, and its second interface, whose atoms are held, is 14.9 Å away across the TiSi2. The learned potential PET-MAD proposed forms at the interface from 62 starts. r²SCAN relaxed 7 of those forms, mostly the likeliest to be lowest. The perfect crystal, in a cell of 96 sites, was searched likewise. Throughout, the perfect crystal included, the guest replaces one Si atom. It may prefer another sort of site, which isn't compared here. A guest beside a vacancy wasn't tried, and a large one may lie lower there. Nor was it tried on the sites of the SiC or inside that, where it may lie lower. Relaxations ran to 0.015 eV/Å, looser than the program's default, on 6 k-points with a Gaussian smearing of 0.25 eV. Each energy is a single point on 39 k-points, at a smearing of 0.15 eV, with a search for lower electronic states, extrapolated to no smearing. In those the program solves a few k-points and interpolates to the rest, which isn't its default, and the search's trials take a coarser mesh. The other cells' meshes are about as dense. The other methods are such single points on r²SCAN's lowest structures, scaled to their own volume of TiSi2: PBEsol (390 eV, lengths × 0.996) and RPBE (390 eV, lengths × 1.0114). Neighbours are an element's atoms up to 1.25 times as far as its nearest. A segregation energy is a form's energy less that of the guest's lowest form in the perfect crystal, so a negative one means that the interface binds it. Whether the guest would dissolve or precipitate isn't tested.", "known_errors": "In our tests on 6 cases at interfaces, twice the area moved the lowest segregation energy by 0.04 eV on average (8% of the mean size, and at most 0.11 eV), and the change in the work of separation by 0.07 eV on average (8% of the mean size, and at most 0.18 eV). Harder searches on other potentials found a form over 0.05 eV lower, in the bulk or at the interface, in none of 20 random cases, and on the faces in 4 of 20. None of those tests had a compound wire or SiO2. ", "lab_check": "Too few measurements could be compared to pass or fail our segregation energies at interfaces. Against the only one, a loosely measured enthalpy at Al's interface with Al₂O₃, r²SCAN bound the guest too weakly, by 57% of the measured size.", "clean_interface": {"method": "r²SCAN", "surface_cells_of_wire_and_partner": [3, 7], "angle_between_their_shortest_lattice_vectors_deg": 10.7, "wire_strain_percent": 0, "partner_principal_strains_percent": [1.6, 1.0], "wire_thickness_A": 14.9, "partner_thickness_A": 10.3, "wire_atoms_in_a_full_layer": 9, "wire_atoms_added_at_the_interface": 0, "wires_outer_layers": [{"atoms": 9, "spacing_from_the_partners_first_layer_A": 2.26}], "pairs_across_the_interface": {"Si-C": {"shortest_A": 3.11}, "Si-Si": {"shortest_A": 2.36, "within_2.66_A": {"pairs_per_nm2": 10.2, "mean_A": 2.51}}, "Ti-C": {"shortest_A": 2.49, "within_2.83_A": {"pairs_per_nm2": 3.4, "mean_A": 2.57}}, "Ti-Si": {"shortest_A": 2.61, "within_3.25_A": {"pairs_per_nm2": 15.3, "mean_A": 2.81}}}, "work_of_separation_J_m2": 2.83, "parted_face": "The faces keep the interface's own arrangement or number of atoms, so they aren't both perfect.", "work_of_adhesion_against_a_perfect_face_J_m2": 2.8, "work_of_parting_one_layer_within_the_wire_J_m2": 2.85, "found_by": "learned potentials' searches over translations and the number of the wire's formula units, with the lowest forms relaxed in r²SCAN. The orientation and termination were chosen, and the interface was kept sharp.", "antisites": "The clean interface already has Ti on a site of the crystal's Si (0.8 Å from the plane) and Si on a site of the crystal's Ti (1.4 Å from the plane). Sites here are named by their atoms in the clean cell. So a guest or vacancy in such an atom's place is really on the other sublattice, and its binding includes that antisite's removal, while the other element in its place restores the crystal's order."}, "in_the_perfect_crystal": [{"form": "in place of Si", "r²SCAN": {"site_without_the_guest": {"neighbours": "5 Si at a mean 2.66 Å and 5 Ti at a mean 2.67 Å", "Voronoi_volume_A3": 13.9}, "guest_to_neighbours_A": {"Ti": [2.49, 2.5, 2.67, 2.68, 2.75], "Si": [2.79, 2.79, 2.79, 2.94, 2.94, 3.22, 3.22, 3.23, 3.24]}, "guest_Voronoi_volume_A3": 14.9, "largest_move_of_the_host_A": 0.28, "guest_Bader_charge_e": -0.83, "guest_Hirshfeld_moment_muB": 0.0}, "PBEsol": {"guest_Hirshfeld_moment_muB": 0.0}, "RPBE": {"guest_Hirshfeld_moment_muB": 0.0}}], "at_the_interface": [{"form": "in place of Si, 1.2 Å from the plane", "such_places_per_nm2": 1.7, "r²SCAN": {"site_without_the_guest": {"neighbours": "3 Ti at a mean 2.61 Å, 7 Si at a mean 2.77 Å and 3 C at a mean 3.50 Å", "Voronoi_volume_A3": 14.8}, "guest_off_that_site_A": 0.39, "guest_to_neighbours_A": {"Ti": [2.44, 2.51, 2.54], "Si": [2.76, 2.79, 2.85, 3.01, 3.04, 3.06, 3.1, 3.14, 3.18, 3.3], "C": [3.29, 3.34, 3.53]}, "guest_Voronoi_volume_A3": 16.1, "largest_move_of_the_host_A": 0.56, "guest_Bader_charge_e": -0.79, "guest_Hirshfeld_moment_muB": 0.0, "segregation_energy_eV": -1.23}, "PBEsol": {"guest_Hirshfeld_moment_muB": 0.0}, "RPBE": {"guest_Hirshfeld_moment_muB": 0.0}}, {"form": "in place of Si, 1.2 Å from the plane", "such_places_per_nm2": 1.7, "r²SCAN": {"site_without_the_guest": {"neighbours": "5 Si at a mean 2.68 Å, 4 Ti at a mean 2.62 Å and 2 C at a mean 3.43 Å", "Voronoi_volume_A3": 14.5}, "guest_off_that_site_A": 0.35, "guest_to_neighbours_A": {"Ti": [2.31, 2.42, 2.51], "Si": [2.76, 2.91, 2.94, 2.99, 3.12, 3.16, 3.17, 3.21]}, "guest_Voronoi_volume_A3": 16.1, "largest_move_of_the_host_A": 0.36, "guest_Bader_charge_e": -0.82, "guest_Hirshfeld_moment_muB": 0.01, "segregation_energy_eV": -0.85}}, {"form": "in place of Si, 0.7 Å from the plane (the roomiest site)", "such_places_per_nm2": 1.7, "r²SCAN": {"site_without_the_guest": {"neighbours": "6 Si at a mean 2.65 Å, 2 Ti at a mean 2.67 Å and 3 C at a mean 3.68 Å", "Voronoi_volume_A3": 15.4}, "guest_off_that_site_A": 0.77, "guest_to_neighbours_A": {"Si": [2.12], "Ti": [2.51]}, "guest_Voronoi_volume_A3": 17.0, "largest_move_of_the_host_A": 0.3, "guest_Bader_charge_e": -0.88, "guest_Hirshfeld_moment_muB": 0.0, "segregation_energy_eV": -0.74}}, {"form": "in place of Si, 1.1 Å from the plane", "such_places_per_nm2": 1.7, "r²SCAN": {"site_without_the_guest": {"neighbours": "4 Si at a mean 2.54 Å, 3 Ti at a mean 2.62 Å and 3 C at a mean 3.47 Å", "Voronoi_volume_A3": 14.8}, "guest_off_that_site_A": 0.45, "guest_to_neighbours_A": {"Si": [2.18], "Ti": [2.53, 2.64, 2.93]}, "guest_Voronoi_volume_A3": 17.0, "largest_move_of_the_host_A": 0.66, "guest_Bader_charge_e": -0.89, "guest_Hirshfeld_moment_muB": 0.0, "segregation_energy_eV": -0.49}}, {"form": "in place of Si, 1.2 Å from the plane", "such_places_per_nm2": 1.7, "r²SCAN": {"site_without_the_guest": {"neighbours": "4 Si at a mean 2.66 Å, 4 Ti at a mean 2.61 Å and 2 C at a mean 3.38 Å", "Voronoi_volume_A3": 14.9}, "guest_off_that_site_A": 0.46, "guest_to_neighbours_A": {"Si": [2.33], "Ti": [2.45, 2.6, 2.65], "C": [2.92, 3.22]}, "guest_Voronoi_volume_A3": 16.5, "largest_move_of_the_host_A": 0.34, "guest_Bader_charge_e": -0.88, "guest_Hirshfeld_moment_muB": 0.0, "segregation_energy_eV": -0.46}}, {"form": "in place of Si, 1.1 Å from the plane", "such_places_per_nm2": 1.7, "r²SCAN": {"site_without_the_guest": {"neighbours": "4 Si at a mean 2.64 Å, 4 Ti at a mean 2.59 Å and 4 C at a mean 3.58 Å", "Voronoi_volume_A3": 14.7}, "guest_to_neighbours_A": {"Ti": [2.39, 2.43, 2.46, 2.7], "Si": [2.7, 2.86, 2.89, 3.03, 3.11, 3.16, 3.22, 3.35], "C": [3.13, 3.63, 3.75]}, "guest_Voronoi_volume_A3": 15.4, "largest_move_of_the_host_A": 0.42, "guest_Bader_charge_e": -0.84, "guest_Hirshfeld_moment_muB": 0.0, "segregation_energy_eV": -0.45}}, {"form": "in place of Si, 3.4 Å from the plane (the tightest site)", "such_places_per_nm2": 1.7, "r²SCAN": {"site_without_the_guest": {"neighbours": "7 Si at a mean 2.67 Å and 4 Ti at a mean 2.69 Å", "Voronoi_volume_A3": 13.6}, "guest_to_neighbours_A": {"Ti": [2.35, 2.61, 2.65, 2.85], "Si": [2.63, 2.81, 2.81, 2.83, 2.9, 2.95, 3.1, 3.12]}, "guest_Voronoi_volume_A3": 15.0, "largest_move_of_the_host_A": 0.32, "guest_Bader_charge_e": -0.8, "guest_Hirshfeld_moment_muB": 0.0, "segregation_energy_eV": -0.35}}], "lowest_form": {"segregation_energy_eV": {"r²SCAN": -1.23, "PBEsol": -1.05, "RPBE": -1.21}, "agreement": "The methods agree on the sign. In r²SCAN, PBEsol and RPBE the interface binds the guest. They span 0.18 eV, or 15% of the largest."}, "cohesion": {"method": "The cell is parted between its two materials by 13 Å of vacuum, with a dipole correction, and relaxed. The change in the work of separation is the guest's energy on the faces less that in its lowest form at the interface (Rice and Wang's measure), so a positive one strengthens it and a negative one embrittles it. This is ideal brittle parting, with no plasticity, and it matters only as far as the guest gathers there. r²SCAN relaxed 3 of the potential's forms on the faces. The two materials stay joined at the cell's second interface.", "lab_check": "This sort missed its lab check, of the sign of a guest's effect on adhesion. With the guest in the lowest form that counted on either face, r²SCAN (in some cases r²SCAN+rVV10) had the right sign in 12 of 13 cases where it lowers a measured adhesion, and in 6 of 11 where it raises one (3 of 11 before we found values on oxides' faces unsound, and stopped counting them). With the guest kept on the wire's face those were 9 of 13 and 9 of 11. Most of the measurements are loose, and a bare face can be far more reactive than a real one.", "doubts": ["Some of these results are doubtful; see the notes after them."], "with_the_guest_on_the_face_of_the_wire": {"form": "0.9 Å beyond the outermost plane of the face of TiSi2, with one Si site left empty 1.6 Å away", "r²SCAN": {"site_without_the_guest": {"neighbours": "2 Si at a mean 2.50 Å and 4 Ti at a mean 2.60 Å"}, "guest_off_that_site_A": 1.62, "guest_to_neighbours_A": {"Ti": [2.4, 2.72, 2.75]}, "largest_move_of_the_host_A": 0.12, "guest_Bader_charge_e": -0.76, "guest_Hirshfeld_moment_muB": 0.0, "change_in_work_function_eV": 0.1, "segregation_energy_eV": -3.56}, "PBEsol": {"guest_Hirshfeld_moment_muB": 0.0}, "RPBE": {"guest_Hirshfeld_moment_muB": 0.0}, "change_in_work_of_separation_eV_per_guest": {"r²SCAN": -2.33, "PBEsol": -2.08, "RPBE": -2.3}, "at_this_coverage": {"r²SCAN": {"J_m2": -0.63, "percent_of_the_clean_work": -22.4}}, "agreement": "The methods agree on the sign. In r²SCAN, PBEsol and RPBE it lowers the work of separation of the interface. They span 0.25 eV, or 11% of the largest."}, "with_the_guest_on_the_face_of_the_other_material": {"form": "2.1 Å beyond the outermost plane of the face of SiC, with one Si site left empty on the other face", "r²SCAN": {"site_without_the_guest": {"neighbours": "4 Si at a mean 2.60 Å and 3 Ti at a mean 2.66 Å"}, "guest_to_neighbours_A": {"Si": [2.07]}, "largest_move_of_the_host_A": 0.3, "guest_Bader_charge_e": -0.8, "guest_Hirshfeld_moment_muB": 0.09, "change_in_work_function_eV": 0.17, "segregation_energy_eV": -3.31}, "PBEsol": {"guest_Hirshfeld_moment_muB": 0.09}, "RPBE": {"guest_Hirshfeld_moment_muB": 0.08}, "change_in_work_of_separation_eV_per_guest": {"r²SCAN": -2.08, "PBEsol": -1.85, "RPBE": -2.23}, "at_this_coverage": {"r²SCAN": {"J_m2": -0.57, "percent_of_the_clean_work": -20.0}}, "agreement": "The methods agree on the sign. In r²SCAN, PBEsol and RPBE it lowers the work of this parting, which isn't the easiest. They span 0.38 eV, or 17% of the largest."}, "notes_on_the_results": {"doubts": ["In r²SCAN, PBEsol and RPBE, on the faces, the cell without the guest is magnetic, and the guest can change its moments."]}}, "structure": {"about": "The lowest form at the interface, relaxed in r²SCAN, in Å, from the guest outwards. The interface is normal to z.", "cell": [[7.115, 4.132, 0.0], [-7.158, 4.132, 0.0], [-0.29, -1.287, 25.18]], "atoms": "Cl 0.00 0.00 0.00; Ti 0.01 1.18 -2.14; Ti -2.24 1.13 -0.07; Ti 2.21 1.24 0.04; Si 0.04 2.76 -0.03; Si -1.51 -0.53 2.28; Si 0.12 -1.54 -2.40; Si -2.57 -1.57 0.06; Si 1.72 -1.12 2.24; Si 0.59 1.93 2.30; Si 0.17 -3.05 -0.51; Si 2.86 -1.31 0.04; Si 2.36 -0.20 -2.12; C -0.04 -1.64 2.85; Si -2.46 -0.24 -2.19; C -1.08 1.25 2.90; C 1.97 0.70 2.84; Si -2.35 2.69 -2.04; Si -0.34 -3.43 2.30; Si -2.48 2.39 2.30; Si 2.44 2.58 -2.19; Si -0.11 3.79 -2.37; C -3.14 -1.07 3.02; Si 1.21 0.50 -4.32; Si 3.69 1.34 2.31; Si -4.59 -0.23 0.05; Ti -1.22 -0.89 -4.35; C 3.01 -2.27 3.00; Si -1.28 1.83 -4.28; Si -0.02 -1.66 4.77; Si -4.49 0.10 2.37; Si 1.20 -2.34 -4.35; Si -1.07 1.28 4.80; Ti 5.11 0.07 0.47; Si 1.99 0.70 4.78; Ti -4.79 1.21 -2.07; C 0.30 0.11 5.40; Ti 4.83 1.23 -2.16; Ti 1.19 3.20 -4.36; Si -3.57 0.53 -4.29; Ti 3.55 -0.90 -4.27; C 5.04 0.09 2.86; Si 3.53 1.82 -4.30; Si -3.10 -1.07 4.86; C -1.72 -2.26 5.41; Si 3.03 -2.25 4.85; C -2.76 0.70 5.45; C -0.75 3.06 5.41; C 1.33 -2.84 5.44; C 3.36 -0.47 5.41; C 2.32 2.46 5.44; Si -1.22 0.51 -6.44; Ti 1.11 -0.91 -6.45; Si 1.06 1.81 -6.44; C -6.18 -0.47 2.98; Si 5.06 0.10 4.77; Si -1.28 -2.30 -6.45; Si 0.31 0.10 7.29; Ti -1.27 3.21 -6.45; Si 3.51 0.48 -6.42; Si 5.95 0.51 -4.36; Ti -3.64 -0.90 -6.42; Si -3.67 1.84 -6.42; Si -1.71 -2.26 7.30; Si -6.16 -0.48 4.84; Si -2.75 0.70 7.33; Si -0.73 3.07 7.30; Si 1.35 -2.84 7.32; C -1.39 -0.49 7.91; Si 3.38 -0.47 7.31; C 0.65 1.88 7.92; C 1.68 -1.05 7.92; Si -0.15 -0.24 -8.61; C -0.34 -3.43 7.93; Si -6.00 0.47 -6.46; C 3.72 1.29 7.95; Si -4.77 -1.67 7.32; Ti 2.27 1.16 -8.55; Si -0.08 2.51 -8.60; Ti -2.49 1.11 -8.55; Si 2.30 -1.64 -8.55; Si -2.43 -1.61 -8.55; Ti -0.09 -2.99 -8.56; C -4.44 0.09 7.94; C 4.75 -1.65 7.92; Si 4.64 -0.23 -8.54; Si -4.90 -0.25 -8.55; Si -1.35 -0.47 9.79; Si 0.67 1.89 9.77; Si 1.73 -1.07 9.81; Si -0.31 -3.43 9.81; C -1.02 1.26 10.41; C -0.01 -1.62 10.41; Si 3.74 1.28 9.85; C 2.05 0.73 10.49; Si 2.15 -0.29 -10.56; Si -4.42 0.13 9.85; Si -0.13 -1.60 -10.69; Ti -0.18 1.14 -10.84; C -3.05 -1.11 10.49; C 3.07 -2.24 10.34; Si -2.56 -0.35 -10.71; Si 4.75 -1.66 9.81; Si -2.52 2.56 -10.57; Si 2.24 2.61 -10.71; Si -0.24 3.87 -10.66; C 5.14 0.11 10.48; Ti 4.50 1.15 -10.71; Ti -4.85 1.11 -10.72; C -6.14 -0.46 10.49; Si 0.65 -1.37 12.31; Si -1.66 1.03 12.28; Ti 0.62 1.95 12.31; Ti -1.63 -2.33 12.22; Si 2.49 0.23 12.38; Si -3.46 -0.58 12.39; Si 0.76 -3.79 12.37; Ti 3.07 -2.25 12.52; Si 5.42 -0.70 12.38"}, "run_times": ["relaxations with the learned potential PET-MAD, which propose the guest's sites, 3 runs (96 to 119 atoms): 32 to 205 s each on 16 vCPUs (AMD EPYC, Intel Xeon).", "r²SCAN relaxation, 21 runs (96 to 119 atoms): 55 to 1,091 s each on 8 vCPUs (AMD EPYC, Intel Xeon).", "r²SCAN single point, with a search for lower electronic states, in the DFT code, 10 runs (96 to 119 atoms): 217 to 606 s each on 8 vCPUs (AMD EPYC, Intel Xeon).", "PBEsol stresses of the perfect crystal, for its lattice, in the DFT code (6 atoms): 76 s on 16 vCPUs (AMD EPYC).", "PBEsol single point, with a search for lower electronic states, in the DFT code, 4 runs (96 to 119 atoms): 195 to 433 s each on 8 vCPUs (AMD EPYC, Intel Xeon).", "RPBE stresses of the perfect crystal, for its lattice, in the DFT code (6 atoms): 59 s on 16 vCPUs (AMD EPYC).", "RPBE single point, with a search for lower electronic states, in the DFT code, 4 runs (96 to 119 atoms): 118 to 261 s each on 8 vCPUs (AMD EPYC, Intel Xeon).", "r²SCAN single point, with a search for lower electronic states, in the DFT code, 6 runs (119 atoms): 39 to 60 s each on one H200.", "PBEsol single point, with a search for lower electronic states, in the DFT code, 3 runs (119 atoms): 30 to 38 s each on one H200.", "RPBE single point, with a search for lower electronic states, in the DFT code, 3 runs (119 atoms): 28 to 40 s each on one H200."]}